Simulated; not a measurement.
{"formula": "SrRh4P2", "space_group": "P4_2/mnm", "property": "optical response and colour of a metal", "method": {"name": "r²SCAN", "program": "dft", "known_error": "In our tests on 21 metals, its reflectance near 633 nm missed the measured one by 4 percentage points in the median, but by 19 to 28 in copper, TiN and AuAl₂, and in an earlier test by 38 in VN."}, "notes": ["The spectrum is that of independent particles, without local fields or spin–orbit coupling. The free electrons' damping isn't calculated, but taken as 0.1 eV. The transitions between bands are smeared by 0.1 eV, and their lifetimes, which would smooth peaks and dips, are left out.", "A reflectance is a flat surface's at normal incidence, and the colour is that of its mirror reflection in daylight. They and ε are means over polarisations. The film is free-standing and has that mean ε, and the sunlight is AM1.5G. The sphere is far smaller than the wavelength, and a value for a range is a mean over photon energy.", "The lowest plasmon is taken as the first energy at which ε₁ rises through zero with an ε₂ under 2, or under 5 if that zero is sharp. The strongest peak of energy loss can lie far higher. Over 8 eV ε₁ often grazes zero, so the plasmon can be many eV wide, and another zero could have counted. Its energy hasn't been tested against measurement."], "structure": {"cell": {"a": 7.707, "c": 3.667}, "sites": [["Sr", "2a", 0, 0, 0], ["Rh", "8i", 0.1688, 0.5766, 0], ["P", "4f", 0.2687, 0.2687, 0]], "relaxed_in": "r²SCAN", "starting_structure": "a calculated one from the Alexandria database"}, "values": {"unscreened_plasma_energy_of_free_electrons_eV": 4.13, "least_unscreened_plasma_energy_over_polarisations_eV": 3.04, "polarisation_of_plasmon_and_onset": "along c", "lowest_plasmon_eV": 16.31, "interband_onset_eV": null, "reflectance_percent": {"450 nm": 59, "550 nm": 63, "633 nm": 64, "650 nm": 64}, "permittivity_at_633_nm": {"ε1": -6.3, "ε2": 30}, "interband_ε2": {"0.5 eV": 47, "0.75 eV": 37, "1 eV": 32, "1.25 eV": 30, "1.5 eV": 35, "2 eV": 28, "3 eV": 10, "5 eV": 5.5}, "plasmonic_quality_−ε1/ε2_at_633_nm": 0.21, "colour_CIELAB": {"L*": 84, "a*": -2, "b*": 3, "C*": 4}, "sunlight_absorbed_by_an_opaque_piece_percent": 38, "daylight_through_a_10_nm_film_percent": 18, "width_of_hyperbolic_range_eV": 0.0, "absorption_of_a_small_sphere_in_water_um2_per_um3": {"400 to 700 nm": 16, "700 to 1350 nm": 4.0}, "mean_interband_ε2_from_800_to_2500_nm": 35}, "ground_state": {"method": "r²SCAN", "program": "dft", "energy_above_hull_meV_per_atom": 70, "magnetic_order": "none"}, "notes_on_the_results": {"notes": ["The free electrons' plasma energy is 4.13 eV (3.0 across c and 5.7 along c). The plasmon is given for light polarised along c, where the crystal conducts best. That polarisation's ε₁ first rises through zero at 4.63 eV, but with an ε₂ of 4.9 that is too damped to count as a plasmon. With such a loss a zero counts only if its width is under a fifth of its energy, and this one's width is 1.48 eV. The lowest zero that is sharp, or has little loss, is the plasmon at 16.31 eV.", "For light polarised along c, the ε₂ of the transitions between bands is already over 1 at 0.3 eV, the lowest energy that is looked at, so no onset is given. A clear window, in which it stays under 1 just above the plasmon, is looked for only where the plasmon lies under 5 eV.", "The absorption of a small sphere of it in water has no strong, clear peak between 0.5 and 5 eV, but rises to 58 μm² per μm³ by 5 eV. The sphere's plasmon needs ε₁ near −3.5 and a small ε₂.", "From 0.60 eV to 1.84 eV, ε₁ is negative for one polarisation and positive for another, and that is the widest of several such stretches. But to count as hyperbolic it has to be larger in size than ε₂ in both, and no such range is 0.05 eV wide. Within that stretch it comes nearest at 1.11 eV, where ε is 10 + 31i across c and −11 + 31i along c."]}, "run_times": {"this_property": ["r²SCAN single point with independent-particle optics (14 atoms, 256 k-points, 208 bands, k·p interpolation between the k-points): 3.4 min on 4 vCPUs (Intel Xeon)."]}}